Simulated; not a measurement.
{"formula": "YNiGa", "space_group": "P-62m", "property": "Bader charges", "method": {"name": "r²SCAN, with Bader's analysis of the density", "program": "our DFT code", "known_error": "In our tests on over 100 crystals, our DFT code's and VASP's mean charges of an element differed by 0.01 e in the median, and by about 0.3 e at most, in perchlorates, where our DFT code's match a calculation with all the electrons."}, "notes": ["Sites are numbered by element in the order of the structure's list, and are given only where an element's atoms differ by 0.05 e or more.", "A Bader charge is not an oxidation state: in a salt it's usually smaller, and in an alloy it also counts how the atoms share the space.", "Our own script averages the atoms' charges, and gives any maximum of the density on a bond between two like atoms of a non-metal or metalloid to those atoms.", "Electrons between the atoms, as in an electride, count as an atom's unless the density has a maximum there."], "caution": "The crystal's structure or ground state is in some doubt; see the notes after the results.", "structure": {"cell": {"a": 6.985, "c": 3.762}, "sites": [["Y", "3f", 0.4142, 0, 0], ["Ni", "1a", 0, 0, 0], ["Ni", "2d", "1/3", "2/3", 0.5], ["Ga", "3g", 0.758, 0, 0.5]], "relaxed_in": "r²SCAN", "starting_structure": "a calculated one from the Open Quantum Materials Database"}, "values": {"mean_charges_e": {"Y": 1.58, "Ni": -1.13, "Ga": -0.45}, "charges_of_unlike_sites_e": {"Ni1": -0.87, "Ni2": -1.26}, "mean_basin_volumes_Å3": {"Y": 15.1, "Ni": 18.7, "Ga": 19.1}}, "ground_state": {"method": "r²SCAN", "program": "our DFT code", "energy_above_hull_meV_per_atom": 31, "magnetic_order": "none"}, "notes_on_the_results": {"notes": ["The remaining notes are on the crystal's structure and ground state.", "The crystal lies 31 meV per atom above another structure of this formula, one from the Materials Project in space group Pnma."]}, "run_times": {"this_property": ["Our DFT code, r²SCAN single point with Bader charges (9 atoms, 637 k-points): 22 s on 4 vCPUs (AMD EPYC)."]}}